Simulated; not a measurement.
{"formula": "Ba3Mo2O2(PO4)4", "space_group": "P-1", "property": "dielectric response", "method": {"name": "r²SCAN+U (U = 2.7 eV on Mo) finite displacements for the vibrations and the Born charges, by forces and Berry phases, and HSE06 perturbation theory for the electronic permittivity, at 0 K, in its magnetic order", "program": "dft", "known_error": "In our tests of this method on magnetic insulators in which HSE06 gave a value, most of them with a U, the electronic permittivity was typically 5% from the measured one (12 crystals, whose mean errors reached 10%), and the static one typically 7% (15, many measured at room temperature, whose mean errors reached 21%), but no tested crystal had a moment on a 4d or 5d metal."}, "notes": ["Perturbation theory here doesn't take r²SCAN with spin, so the electronic permittivity is HSE06's, on the same structure.", "The indices and the reflectance, at normal incidence, hold well below the gap and above the vibrations, and the polarisability is by Clausius and Mossotti's relation. A single permittivity is a mean over directions, and the single index and the reflectance follow from the mean electronic permittivity. The principal indices are listed lowest first, and the birefringence is their spread.", "Tensors have x along a and y in the plane of a and b, and a Born tensor is that of the atom at its site's listed position, with a row for each direction of the field. An element's sites are numbered in the structure's order.", "The listed frequencies are harmonic, at Γ and transverse, with each degenerate set given once. Stability away from Γ wasn't calculated.", "The remaining notes are on the crystal's structure and ground state.", "The gap in r²SCAN+U may be too narrow, but a U on Mo or W can also open a gap in a crystal that is really a metal.", "r²SCAN+U can choose the wrong magnetic order, or give one to a crystal that really has none.", "A U can give moments to a compound with one d electron that really has none, as it does the metal SrVO₃, and VO₂, whose ions really pair."], "caution": "The crystal's structure or ground state is in some doubt; see the notes after the results.", "values": {"static_permittivity": 10.9, "electronic_permittivity": 3.03, "ionic_permittivity": 7.84, "refractive_index": 1.74, "principal_refractive_indices": [1.716, 1.742, 1.761], "birefringence": 0.045, "reflectance_below_the_gap": 0.073, "electronic_polarisability_Å3_per_formula_unit": 37.8, "static_permittivity_tensor": [[11.2, -0.7, 1.0], [-0.7, 10.0, 0.5], [1.0, 0.5, 11.4]], "electronic_permittivity_tensor": [[3.03, 0.03, -0.01], [0.03, 3.02, 0.07], [-0.01, 0.07, 3.02]], "born_charges_e": [{"site": "Ba1", "mean": 2.77, "tensor": [[2.5, 0.05, -0.04], [0.02, 2.97, 0.13], [-0.07, 0.01, 2.83]]}, {"site": "Ba2", "mean": 2.75, "tensor": [[2.54, -0.05, -0.03], [-0.08, 2.66, -0.18], [0.05, -0.29, 3.05]]}, {"site": "Ba3", "mean": 2.78, "tensor": [[2.5, 0.04, -0.03], [-0.02, 2.95, 0.09], [-0.05, -0.06, 2.88]]}, {"site": "Mo1", "mean": 5.22, "tensor": [[5.46, -0.49, 0.41], [0.21, 5.38, 0.09], [-0.45, 0.83, 4.81]]}, {"site": "Mo2", "mean": 5.19, "tensor": [[5.28, -0.4, -0.35], [0.92, 5.27, 0.23], [0.43, 0.27, 5.02]]}, {"site": "P1", "mean": 3.68, "tensor": [[4.18, 0.62, 0.36], [-0.19, 3.04, 0.19], [-0.42, 0.38, 3.83]]}, {"site": "P2", "mean": 4.03, "tensor": [[4.24, 0.83, 0.49], [-0.65, 4.2, 0.11], [-0.42, 0.29, 3.64]]}, {"site": "P3", "mean": 4.05, "tensor": [[4.24, 0.58, -0.66], [-0.04, 4.15, 0.65], [0.38, 0.16, 3.77]]}, {"site": "P4", "mean": 3.75, "tensor": [[4.2, 0.45, -0.58], [0.04, 3.12, 0.3], [0.35, 0.21, 3.92]]}, {"site": "O1", "mean": -2.1, "tensor": [[-2.76, -0.73, -1.18], [-0.67, -1.37, -0.22], [-1.02, -0.14, -2.19]]}, {"site": "O2", "mean": -1.93, "tensor": [[-2.5, -0.46, -1.46], [-0.32, -1.11, -0.26], [-1.07, -0.26, -2.18]]}, {"site": "O3", "mean": -1.74, "tensor": [[-1.57, 0.14, -0.04], [0.19, -2.11, -0.18], [0.12, -0.32, -1.54]]}, {"site": "O4", "mean": -1.97, "tensor": [[-2.68, 0.36, 1.15], [0.6, -1.22, -0.37], [1.02, -0.27, -2.01]]}, {"site": "O5", "mean": -2.1, "tensor": [[-1.16, -0.28, 0.08], [-0.14, -3.6, 0.04], [-0.01, -0.3, -1.53]]}, {"site": "O6", "mean": -1.84, "tensor": [[-1.58, -0.05, -0.04], [0.06, -1.63, 0.14], [0.06, 0.32, -2.31]]}, {"site": "O7", "mean": -2.02, "tensor": [[-2.69, 0.25, 1.6], [0.26, -1.19, -0.38], [1.25, -0.37, -2.17]]}, {"site": "O8", "mean": -1.86, "tensor": [[-1.61, -0.23, -0.02], [-0.04, -1.75, 0.32], [0.15, 0.3, -2.21]]}, {"site": "O9", "mean": -1.54, "tensor": [[-0.94, -0.26, 0.05], [-0.36, -2.67, 0.15], [0.13, 0.05, -1.01]]}, {"site": "O10", "mean": -1.78, "tensor": [[-1.61, 0.29, -0.13], [0.34, -1.68, 0.19], [-0.38, 0.44, -2.04]]}, {"site": "O11", "mean": -1.56, "tensor": [[-0.94, -0.27, 0.18], [-0.42, -2.7, 0.16], [0.06, 0.02, -1.04]]}, {"site": "O12", "mean": -2.02, "tensor": [[-2.74, -0.64, -1.54], [-0.46, -1.28, -0.41], [-1.08, -0.31, -2.04]]}, {"site": "O13", "mean": -2.08, "tensor": [[-1.17, -0.16, 0.03], [0.02, -3.83, 0.25], [0.09, -0.18, -1.23]]}, {"site": "O14", "mean": -2.01, "tensor": [[-2.57, -0.54, -1.08], [-0.5, -1.22, -0.11], [-1.04, -0.06, -2.25]]}, {"site": "O15", "mean": -1.8, "tensor": [[-1.66, 0.07, -0.13], [0.17, -1.77, 0.31], [-0.35, 0.44, -1.96]]}, {"site": "O16", "mean": -2.05, "tensor": [[-2.76, 0.19, 1.29], [0.27, -1.24, -0.3], [1.16, -0.22, -2.15]]}, {"site": "O17", "mean": -1.96, "tensor": [[-2.63, 0.59, 1.59], [0.69, -1.26, -0.64], [1.15, -0.48, -1.99]]}, {"site": "O18", "mean": -1.86, "tensor": [[-1.58, 0.09, 0.1], [0.09, -2.11, -0.32], [-0.02, -0.44, -1.9]]}], "infrared_active_frequencies_cm-1": [41, 48, 52, 62, 69, 75, 87, 89, 94, 99, 112, 115, 119, 123, 126, 139, 142, 158, 163, 168, 174, 183, 185, 198, 213, 214, 223, 231, 242, 251, 269, 276, 280, 284, 294, 302, 313, 323, 361, 385, 398, 409, 414, 428, 435, 444, 464, 480, 520, 521, 525, 538, 561, 571, 576, 601, 628, 631, 637, 651, 905, 908, 920, 927, 955, 965, 977, 994, 1003, 1008, 1019, 1040, 1077, 1111, 1118, 1138, 1146, 1152], "permittivity_that_each_adds": [0.21, 0.02, 0.81, 0.22, 0.18, 0.34, 0.24, 0.11, 0.2, 0.47, 0.07, 0.16, 0.48, 0.52, 0.12, 0.1, 0.15, 0.19, 0.05, 0.1, 0.03, 0.04, 0.21, 0.04, 0.09, 0.07, 0.02, 0.06, 0.2, 0.01, 0.16, 0.16, 0.4, 0.05, 0.17, 0.04, 0.02, 0.02, 0.2, 0.02, 0.03, 0.0, 0.02, 0.03, 0.0, 0.04, 0.02, 0.03, 0.02, 0.0, 0.04, 0.02, 0.01, 0.01, 0.01, 0.01, 0.02, 0.01, 0.0, 0.03, 0.09, 0.07, 0.1, 0.13, 0.01, 0.02, 0.02, 0.03, 0.05, 0.01, 0.1, 0.01, 0.1, 0.01, 0.01, 0.01, 0.01, 0.0], "other_optical_frequencies_cm-1": [41, 46, 52, 57, 61, 65, 68, 73, 77, 80, 86, 89, 96, 108, 114, 125, 132, 144, 151, 159, 167, 169, 177, 183, 186, 188, 191, 206, 218, 231, 237, 243, 247, 258, 268, 280, 282, 283, 290, 331, 344, 363, 373, 409, 413, 421, 427, 433, 452, 465, 473, 523, 530, 540, 546, 561, 569, 573, 601, 622, 638, 647, 650, 920, 923, 942, 947, 954, 965, 978, 993, 1007, 1012, 1019, 1034, 1044, 1054, 1110, 1125, 1144, 1153], "highest_polar_longitudinal_frequency_cm-1": 1173}, "structure": {"cell": {"a": 4.841, "b": 9.247, "c": 17.949, "alpha": 88.02, "beta": 88.24, "gamma": 78.39}, "sites": [["Ba", "2i", 0.0387, 0.41, 0.3471], ["Ba", "2i", 0.2781, 0.9959, 0.7491], ["Ba", "2i", 0.403, 0.5951, 0.1455], ["Mo", "2i", 0.1947, 0.2351, 0.5525], ["Mo", "2i", 0.3304, 0.7731, 0.9482], ["P", "2i", 0.1305, 0.2635, 0.178], ["P", "2i", 0.1976, 0.1539, 0.9307], ["P", "2i", 0.2595, 0.8595, 0.5651], ["P", "2i", 0.3672, 0.7119, 0.3207], ["O", "2i", -0.006, 0.7995, 0.5426], ["O", "2i", 0.0069, 0.8244, 0.877], ["O", "2i", 0.0193, 0.5768, 0.8125], ["O", "2i", 0.112, 0.8423, 0.0425], ["O", "2i", 0.158, 0.0184, 0.5911], ["O", "2i", 0.1574, 0.176, 0.2522], ["O", "2i", 0.1719, 0.6981, 0.3892], ["O", "2i", 0.192, 0.2334, 0.855], ["O", "2i", 0.2287, 0.412, 0.5342], ["O", "2i", 0.2318, 0.8146, 0.2584], ["O", "2i", 0.2955, 0.5951, 0.963], ["O", "2i", 0.3334, 0.2388, 0.9874], ["O", "2i", 0.3536, 0.9937, 0.9243], ["O", "2i", 0.3763, 0.2252, 0.6537], ["O", "2i", 0.3968, 0.7611, 0.6285], ["O", "2i", 0.438, 0.2664, 0.1481], ["O", "2i", 0.4438, 0.8616, 0.4942], ["O", "2i", 0.4729, 0.5545, 0.2935]], "relaxed_in": "r²SCAN+U (U = 2.7 eV on Mo)", "starting_structure": "a calculated one from the Materials Project"}, "ground_state": {"method": "r²SCAN+U", "program": "dft", "energy_above_hull_meV_per_atom": 0, "magnetic_order": "ferromagnetic", "kind_of_order_is_decided_in_this_method": false}, "notes_on_the_results": {"notes": ["Of the 7.84 that the ions add to the mean permittivity, 0.81 comes from the vibration at 52 cm⁻¹ (kinetic energy 59% Ba, 26% O and 11% Mo). The lowest vibration that adds 0.1 or more is at 41 cm⁻¹ (34% Ba, 30% O, 25% Mo and 11% P), and adds 0.21. The polar vibrations' mean frequency, weighted by what each adds and taken over inverse squares, is 96 cm⁻¹.", "The lowest optical vibration's kinetic energy is 34% Ba, 30% O, 25% Mo and 11% P, and the highest one's 59% O and 40% P.", "The structure's symmetry forbids piezoelectricity.", "For comparison, the crystal was relaxed again and calculated wholly in PBEsol, with a U of 4.38 eV on Mo. Its volume there is 0.8% smaller. Its gap on the k-mesh is then 2.26 eV. That gives a mean electronic permittivity of 3.36 and a static one of 12.0, with the lowest vibration at 39 cm⁻¹. That relaxation, and any run in PBEsol with phonons or Berry phases, count in this record's times, but not in its values.", "The remaining notes are on the crystal's structure and ground state.", "The magnetic order is undecided, since the lowest states are too close to rank with confidence."]}, "run_times": {"this_property": ["r²SCAN+U finite-difference Γ-point phonons with their ground state (54 atoms, 24 k-points, spin-polarised): 2.1 h on 16 vCPUs (Intel Xeon).", "r²SCAN+U single point with Berry-phase polarisation, 163 runs (54 atoms, 48 k-points, spin-polarised): 88 s to 5.3 min each on 16 vCPUs, summing to 6.6 h.", "HSE06 single point (54 atoms, 8 k-points, spin-polarised): 31 min on 16 vCPUs (Intel Xeon).", "HSE06 DFPT permittivity and Born charges with their ground state (54 atoms, 8 k-points, further k-points of its own for the field's response, spin-polarised): 36 min on 32 vCPUs (Intel Xeon).", "PBEsol+U single point, 3 runs (54 atoms, spin-polarised): from 37 s (18 k-points) to 74 s (56 k-points) on 16 vCPUs (Intel Xeon), summing to 2.7 min.", "PBEsol+U search for the lowest filling of the orbitals (54 atoms, 6 k-points, spin-polarised, light settings): 2.0 min on 16 vCPUs (Intel Xeon).", "PBEsol+U relaxation (54 atoms, 18 k-points, spin-polarised, 8 steps): 86 s on 16 vCPUs (Intel Xeon).", "PBEsol+U single point with band energies, 3 runs (54 atoms, 56 k-points, spin-polarised): from 94 s (bands at 46 k-points) to 3.0 min (bands at 45 k-points) on 16 vCPUs (Intel Xeon), summing to 6.5 min.", "PBEsol+U DFPT Γ-point phonons, permittivity and Born charges with their ground state (54 atoms, 24 k-points, further k-points of its own for the field's response, spin-polarised): 40 min on 16 vCPUs (Intel Xeon).", "Together these used 180 vCPU-hours."]}}